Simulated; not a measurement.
{"formula": "KBeGaBr4", "space_group": "P2_1/m", "property": "effective masses", "method": {"name": "r²SCAN+rVV10 without spin–orbit coupling or phonons, as the bare bands' conductivity masses, averaged over each edge's carriers at 300 K", "program": "The DFT code and BoltzTraP2 26.3.1", "known_error": "In our tests against HSE06 with spin–orbit coupling, r²SCAN's mean masses were 8% off for the electrons of 12 semiconductors and 13% off for the holes of nine, which were mostly too light."}, "notes": ["A carrier's mass is the harmonic mean over directions.", "The distance to the next band is the least at one k-point, among the states within 0.1 eV of the edge.", "Coordinates of k are in the reciprocal axes of the conventional cell.", "The remaining notes are on the crystal's structure and ground state.", "The gap of a halide in r²SCAN+rVV10 is typically 25 to 35% too narrow, by our tests."], "values": {"electron_mass_mₑ": 1.3, "electron_masses_by_direction_mₑ": {"along b": 0.67, "at 4° from a": 1.6, "at 4° from the normal to the ab plane": 9.7}, "electron_density_of_states_mass_mₑ": 1.9, "effective_density_of_conduction_states_at_300_K_per_cm3": 6.7e+19, "conduction_bottom_at": "zone-boundary point k = (0, 0, 0.5)", "distance_to_the_next_conduction_band_eV": 0.08, "hole_mass_mₑ": 2.0, "hole_masses_by_direction_mₑ": {"along b": 1.6, "at 4° from [101]": 1.6, "at 20° from a": 4.3}, "hole_density_of_states_mass_mₑ": 2.8, "effective_density_of_valence_states_at_300_K_per_cm3": 1.2e+20, "valence_top_at": "near k = (0, 0.42, 0.5)", "distance_to_the_next_valence_band_eV": 0.0}, "structure": {"cell": {"a": 6.716, "b": 7.014, "c": 8.988, "beta": 108.52}, "sites": [["K", "2e", 0.2046, 0.25, 0.032], ["Be", "2e", 0.8048, 0.25, 0.2233], ["Ga", "2e", 0.271, 0.25, 0.5612], ["Br", "2e", 0.5839, 0.25, 0.3544], ["Br", "2e", 0.6605, 0.25, 0.968], ["Br", "4f", 0.0175, 0.0037, 0.2912]], "relaxed_in": "r²SCAN+rVV10", "starting_structure": "a calculated one from the Alexandria database"}, "ground_state": {"method": "r²SCAN+rVV10", "program": "dft", "energy_above_hull_meV_per_atom": 56, "magnetic_order": "none"}, "run_times": {"this_property": ["r²SCAN+rVV10 single point with band energies, 5 runs (14 atoms, 24 k-points): from 7 s (bands at 48 k-points) to 37 s (bands at 320 k-points) on 16 vCPUs (Intel Xeon), summing to 1.8 min.", "r²SCAN+rVV10 single point with band energies, 2 runs (14 atoms, 24 k-points): 12 s (bands at 1 k-point) and 17 s (bands at 12 k-points) on 4 vCPUs (Intel Xeon).", "BoltzTraP2, band interpolation and Boltzmann transport (14 atoms, 7 bands, 557 irreducible k-points): 36 s on 4 vCPUs (AMD EPYC).", "Together these used 33 vCPU-minutes."]}}